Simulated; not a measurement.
{"formula": "Ni8Ga2P", "space_group": "Immm", "property": "Bader charges", "method": {"name": "r²SCAN, with Bader's analysis of the density", "program": "our DFT code", "known_error": "In our tests on over 100 crystals, our DFT code's and VASP's mean charges of an element differed by 0.01 e in the median, and by about 0.3 e at most, in perchlorates, where our DFT code's match a calculation with all the electrons."}, "notes": ["Sites are numbered by element in the order of the structure's list, and are given only where an element's atoms differ by 0.05 e or more.", "A Bader charge is not an oxidation state: in a salt it's usually smaller, and in an alloy it also counts how the atoms share the space.", "Our own script averages the atoms' charges, and gives any maximum of the density on a bond between two like atoms of a non-metal or metalloid to those atoms.", "Electrons between the atoms, as in an electride, count as an atom's unless the density has a maximum there."], "values": {"mean_charges_e": {"Ni": -0.06, "Ga": 0.38, "P": -0.27}, "charges_of_unlike_sites_e": {"Ni1": 0.04, "Ni2": -0.07, "Ni3": -0.11}, "mean_basin_volumes_Å3": {"Ni": 11.1, "Ga": 11.3, "P": 12.2}}, "structure": {"cell": {"a": 4.01, "b": 5.108, "c": 12.089}, "sites": [["Ni", "4g", 0, 0.2476, 0], ["Ni", "4i", 0, 0, 0.1825], ["Ni", "8l", 0, 0.244, 0.361], ["Ga", "4j", 0.5, 0, 0.3171], ["P", "2b", 0, 0.5, 0.5]], "relaxed_in": "r²SCAN", "starting_structure": "a calculated one from the Alexandria database"}, "ground_state": {"method": "r²SCAN", "program": "our DFT code", "energy_above_hull_meV_per_atom": 79, "magnetic_order": "none"}, "run_times": {"this_property": ["Our DFT code, r²SCAN single point with Bader charges (11 atoms, 768 k-points): 50 s on 4 vCPUs (AMD EPYC)."]}}